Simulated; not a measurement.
{"formula": "AcFeO3", "space_group": "Pm-3m", "property": "refractive index and optical absorption", "method": {"name": "r²SCAN+U by independent particles, moved to HSE06's gap, without excitons, local fields, phonons or spin–orbit coupling", "program": "dft", "known_error": "We have no test on magnets, and in our tests on 54 other crystals with direct gaps over 1.2 eV, it missed the refractive index measured below the gap by 3% on average."}, "notes": ["In a magnet one shift for all transitions is crude, and those within an ion's own shell, which colour many such crystals, are missing.", "The onsets share the error of HSE06's gap. In our tests on 44 magnetic insulators of 3d metals, HSE06 missed the measured gap, mostly an edge of absorption, by 0.7 eV on average, and was usually too wide.", "The remaining notes are on the crystal's structure and ground state.", "In our tests on oxides, the gap in r²SCAN with a U missed measured ones by 0.5 eV on average, and was about as often too wide as too narrow.", "r²SCAN+U can choose the wrong magnetic order, or give one to a crystal that really has none."], "caution": "The crystal's structure or ground state is in some doubt; see the notes after the results.", "structure": {"cell": {"a": 3.981}, "sites": [["Fe", "1a", 0, 0, 0], ["Ac", "1b", 0.5, 0.5, 0.5], ["O", "3d", 0.5, 0, 0]], "relaxed_in": "r²SCAN+U (U = 2.5 eV on Fe)", "starting_structure": "a calculated one from the Materials Project"}, "values": {"refractive_index_at_long_wavelengths": 2.22, "electronic_permittivity": 4.93, "refractive_index_at_589_nm": 2.29, "abbe_number": 22, "onset_of_direct_absorption_at_1_per_μm_eV": 3.85, "onset_above_band_gap_eV": 0.15, "onset_of_direct_absorption_at_10_per_μm_eV": 3.88, "direct_absorption_at_589_nm_per_μm": 0, "efficiency_of_an_ideal_solar_cell_0.5_μm_thick_by_direct_absorption_percent": 0.2}, "ground_state": {"method": "r²SCAN+U", "program": "dft", "energy_above_hull_meV_per_atom": 9, "magnetic_order": "antiferromagnetic"}, "notes_on_the_results": {"notes": ["Every transition is moved up by 0.97 eV, which makes the least direct gap 3.85 eV, as in HSE06. The band gap in HSE06 is 3.69 eV, and without phonons nothing is absorbed between the two.", "The transition across r²SCAN+U's least direct gap is weak: its Kane energy 2|p|²/m is 0.32 eV, as a mean over polarisations. Several states lie at each end, and the Kane energy is summed over those at one end. The first transition at that point whose mean Kane energy is 1 eV or more lies 1.17 eV higher. But absorption is strong just above that gap, so the transition across the least direct gap doesn't describe the edge.", "Up to 11 eV, the mean ε₂, smoothed by 0.1 eV, has 5 peaks, of which the lowest in energy and the most prominent are 1.3 at 4.0 eV, 7.6 at 5.1 eV, 7.3 at 5.8 eV and 6.7 at 10.4 eV.", "The remaining notes are on the crystal's structure and ground state.", "The crystal lies 9 meV per atom above another structure of this formula, one built by analogy with a form of PrFeO₃, in space group Pnma."]}, "run_times": {"this_property": ["HSE06 single point (10 atoms, 4×4×4 k-mesh, spin-polarised): 11 s on 16 vCPUs (AMD EPYC).", "r²SCAN+U single point with independent-particle optics, 2 runs (10 atoms, 7×7×7 k-mesh, spin-polarised): 24 s (1 k-point for the optics, 50 empty bands) and 7.2 min (63 empty bands, k·p interpolation between the k-points) on 4 vCPUs (Intel Xeon).", "Together these used 33 vCPU-minutes."]}}